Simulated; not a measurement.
{"material": "amorphous HfO₂", "defect": "Te in place of Hf", "method": "These results are calculated by density functional theory, in the hybrid HSE06 unless a key names another functional. The film is modelled by 6 periodic cells, with no surface, which were chosen from 12 for a low energy and a wide gap. First the learned potential PET-MAD-S 1.6 quenched them from the melt at about 70 K/ps, with springs to keep hot anions from pairing. r²SCAN then aged each by keeping whichever of over 100 local disturbances lowered it, and r²SCAN+rVV10 relaxed it to zero stress. Plain r²SCAN then relaxed its atoms once more. Each site is a random Hf atom of a cell. The film only relaxes about the defect, and isn't melted or annealed with it, so an impurity that was there during growth may be bonded otherwise. Our plane-wave PAW DFT code relaxed each charge at fixed volume and spin, first in r²SCAN (500 eV) from distorted starts and from the neighbouring charges' structures, and then in HSE06 (450 eV) from the best of those, at Γ. Spin–orbit coupling and zero-point motion are left out. Charged cells have Kumagai and Oba's correction, and vertical levels that of Gake et al., both in our own code, with the film's dielectric constants from perturbation theory in r²SCAN, at Γ in one to three of its cells.", "known_error": "In our tests, mostly on vacancies, H and main-group guests in oxides and nitrides, a site's thermodynamic level in HSE06 moved by 0.05 eV in VASP at the same structures (root mean square), by 0.2 in a cell four times as large, and by 0.2 with 60% more starts, which moved a mean of six sites by 0.1. Most hardly moved, and a few by 1 eV or more. Those starts moved HSE06's vertical levels by 0.4 eV, and formation energies in both HSE06 and r²SCAN by 0.2, apart from two sites in Si₃N₄. Where we compared them, HSE06's gaps of such cells lay from about 1.5 eV under measured ones (SiO₂ and AlN) to about 1 over (Nb₂O₅), so whether a level near an edge is in a real film's gap isn't settled.", "check_against_measurements": "In HSE06, eleven vertical levels in amorphous oxides were 0.9 eV from measured absorption, photoemission and detrapping energies (root mean square), which misses our bar of 0.6, though an absorption also has the attraction that these leave out. The error in a change was 1.2 eV, against 2.1 for predicting none. HSE06's thermodynamic levels in two silicate glasses failed against redox potentials in melts: under 80% of pairs were in order, and changes were worse than predicting none. A melt compensates each charge and these cells don't, and the errors follow the defect's charge, by about 1 eV for each unit.", "definitions": "A level is the Fermi level at which two relaxed charges are equal in energy, whatever barrier lies between them. A vertical level keeps the atoms of its first charge, and has no attraction between electron and hole. Each method's edges are its own highest filled and lowest empty levels of the same cell with nothing added. They can be tail states, and they and the film's own traps can lie on the miscoordinated atoms that a fast quench leaves. U is the level at which a charge gains an electron less that at which it loses one. It is given only at sites where every carrier is on or beside the defect, and the spin on the Te changes in both steps with no bond between anions made or broken, so its mean needn't be the difference of the mean levels. A carrier counts as spread if under about half of it lies in a sphere of 15 atoms' volume. So small a cell can't hold a shallow, hydrogen-like state. A state with no unpaired electron is spin-restricted. Each method has its own state of each charge, which is the lowest that it found, except that one with a spread carrier has to be 0.7 eV lower to count, and one with a carrier trapped elsewhere 0.5 eV. Charges that weren't tried can be lower, as the film itself can trap further carriers. A bond is any contact within 0.45 Å of the covalent radii's sum that no third atom bridges at over 80°. Formation energies have the Fermi level at the method's own valence edge, and exchange atoms with trigonal Te and hcp Hf. They leave out what the glass itself gained, where undoing the defect shows a gain. If the Te held all the change, its formal valence would be the charge plus 4. An atom's spin or share is that in its Voronoi cell.", "charges_tried": ["+2", "+1", "0", "−1"], "site": "5 of 6", "place_angstrom": [8.52, 8.48, 0.38], "bonds_of_the_Hf_that_was_there_in_r2scan": "O at 2.09, O at 2.10, O at 2.11, O at 2.12, O at 2.14, O at 2.16, O at 2.22 Å", "the_host_cells_atoms_by_number_of_bonds_in_r2scan": {"Hf": {"5": 1, "6": 17, "7": 16, "8": 1, "9": 1}, "O": {"2": 2, "3": 48, "4": 22}}, "structure_before_relaxing_made_from_the_r2scan_host": {"lattice_angstrom": [[11.121, 0.202, -0.323], [0.203, 11.042, -0.149], [-0.323, -0.149, 10.817]], "positions_angstrom": {"Hf1": [4.98, 5.27, 3.17], "Hf2": [10.66, 5.91, 9.07], "Hf3": [10.78, 9.32, 4.62], "Hf4": [8.72, 0.39, 9.89], "Hf5": [2.32, 7.56, 9.04], "Hf6": [1.1, 0.61, 3.82], "Hf7": [5.89, 2.84, 9.09], "Hf8": [9.4, 3.11, 7.99], "Hf9": [2.0, 3.44, 8.98], "Hf10": [10.93, 4.09, 4.29], "Hf11": [3.6, 10.79, 1.56], "Hf12": [7.27, 9.58, 3.83], "Hf13": [7.41, 6.51, 8.43], "Hf14": [3.95, 2.83, 0.96], "Hf15": [3.06, 3.45, 5.33], "Hf16": [5.07, 8.08, 0.46], "Hf17": [4.77, 7.04, 6.09], "Hf18": [9.9, 5.91, 1.85], "Hf19": [1.32, 6.04, 6.31], "Hf20": [1.15, 1.34, 0.29], "Hf21": [9.69, 2.65, 1.61], "Hf22": [2.74, 8.35, 3.7], "Hf23": [10.43, 8.99, 8.41], "Hf24": [6.66, 0.23, 1.15], "Hf25": [2.11, 5.66, 0.87], "Hf26": [8.87, 1.4, 5.24], "Hf27": [3.83, 10.67, 5.91], "Hf28": [0.79, 0.04, 7.75], "Hf29": [7.2, 9.42, 6.94], "Hf30": [5.41, 1.33, 4.02], "Hf31": [6.93, 5.32, 0.62], "Hf32": [4.43, 10.72, 9.2], "Hf33": [6.43, 3.91, 5.71], "Hf34": [0.59, 8.79, 1.26], "Hf35": [8.18, 6.65, 5.09], "O36": [8.67, 4.35, 1.07], "O37": [10.14, 7.97, 1.64], "O38": [5.57, 1.1, 10.1], "O39": [9.6, 5.77, 3.84], "O40": [1.12, 7.64, 5.08], "O41": [0.56, 7.69, 10.29], "O42": [5.56, 6.47, 1.66], "O43": [5.19, 10.17, 0.38], "O44": [9.01, 8.42, 4.2], "O45": [1.25, 2.38, 4.8], "O46": [3.94, 3.25, 9.78], "O47": [5.96, 7.8, 7.59], "O48": [0.91, 9.47, 3.23], "O49": [6.46, 4.76, 9.46], "O50": [1.7, 5.43, 9.55], "O51": [2.92, 0.15, 7.9], "O52": [0.31, 6.98, 7.92], "O53": [10.58, -0.02, 9.11], "O54": [3.12, 10.57, 3.61], "O55": [3.07, 6.75, 7.3], "O56": [9.07, 7.45, 9.44], "O57": [3.5, 6.95, 0.02], "O58": [9.49, 2.67, 3.74], "O59": [3.82, 1.52, 5.39], "O60": [0.0, 3.83, 8.78], "O61": [4.81, 3.33, 3.99], "O62": [5.56, 10.47, 4.6], "O63": [1.73, 7.18, 2.15], "O64": [0.06, 5.55, 0.54], "O65": [4.97, 1.23, 2.02], "O66": [7.13, 9.21, 1.81], "O67": [4.55, 5.03, 5.66], "O68": [10.21, 1.58, 6.78], "O69": [8.44, 3.38, 6.28], "O70": [6.57, 8.01, 5.03], "O71": [6.51, 7.24, 10.26], "O72": [10.36, 2.31, -0.39], "O73": [5.53, 10.49, 7.42], "O74": [10.8, 5.14, 6.0], "O75": [7.87, 2.03, 8.84], "O76": [2.0, 3.34, 0.27], "O77": [7.16, 0.42, 3.14], "O78": [8.53, 7.67, 6.91], "O79": [7.39, 10.06, 10.35], "O80": [1.75, 4.89, 4.66], "O81": [3.7, 8.69, 5.56], "O82": [8.36, -1.0, 8.35], "O83": [6.99, 5.67, 6.59], "O84": [2.42, 1.56, 2.18], "O85": [3.38, 4.58, 2.01], "O86": [4.05, 6.82, 4.01], "O87": [1.18, 1.61, 9.02], "O88": [6.84, 5.29, 4.09], "O89": [5.77, 3.83, 1.31], "O90": [3.92, 8.78, 2.04], "O91": [2.39, 3.99, 7.09], "O92": [8.87, 5.04, 8.53], "O93": [8.27, 1.39, 0.86], "O94": [10.12, 9.84, -0.04], "O95": [8.08, 10.58, 5.48], "O96": [11.11, 1.24, 1.8], "O97": [1.44, 9.28, 8.47], "O98": [1.82, 10.35, 0.72], "O99": [5.49, 3.0, 7.24], "O100": [10.67, 9.74, 6.53], "O101": [1.69, 10.79, 5.66], "O102": [6.91, 2.06, 5.01], "O103": [10.45, 11.26, 4.11], "O104": [3.31, 0.96, -0.1], "O105": [8.13, 6.72, 1.45], "O106": [3.96, 8.71, 9.39], "O107": [11.02, 4.19, 2.27], "Te108": [8.52, 8.48, 0.38]}}, "gap_in_hse06_ev": 5.72, "gap_in_r2scan_ev": 4.56, "levels": [{"charges": "+2/+1", "above_valence_edge_in_hse06_ev": 2.65, "below_conduction_edge_in_hse06_ev": 3.07, "above_valence_edge_in_r2scan_ev": 1.81}, {"charges": "+1/0", "above_valence_edge_in_hse06_ev": 1.9, "below_conduction_edge_in_hse06_ev": 3.82, "above_valence_edge_in_r2scan_ev": 1.17}, {"charges": "0/−1", "above_valence_edge_in_hse06_ev": 3.8, "below_conduction_edge_in_hse06_ev": 1.92, "above_valence_edge_in_r2scan_ev": 2.87}, {"charges": "+2/0", "above_valence_edge_in_hse06_ev": 2.28, "below_conduction_edge_in_hse06_ev": 3.44, "above_valence_edge_in_r2scan_ev": 1.49}], "vertical_levels": [{"from_charge": "+2", "to_charge": "+1", "above_valence_edge_in_hse06_ev": 4.0, "below_conduction_edge_in_hse06_ev": 1.72}, {"from_charge": "+1", "to_charge": "+2", "above_valence_edge_in_hse06_ev": 1.26, "below_conduction_edge_in_hse06_ev": 4.46}, {"from_charge": "+1", "to_charge": "0", "above_valence_edge_in_hse06_ev": 3.18, "below_conduction_edge_in_hse06_ev": 2.54}, {"from_charge": "0", "to_charge": "+1", "above_valence_edge_in_hse06_ev": 0.73, "below_conduction_edge_in_hse06_ev": 4.99}, {"from_charge": "−1", "to_charge": "0", "above_valence_edge_in_hse06_ev": 1.67, "below_conduction_edge_in_hse06_ev": 4.04}], "u_by_charge_in_hse06_ev": {"+1": -0.75, "0": 1.9}, "states_in_hse06": [{"charge": "+2", "unpaired_electrons": 0, "lowest_of_the_charges_tried_at_fermi_levels": "below 2.28 eV", "formation_energy_in_r2scan_ev": 6.23, "correction_included_in_hse06_ev": 0.16, "bonds_of_the_added_Te": "O at 1.95, O at 1.96, O at 1.96, O at 1.98, O at 2.00, O at 2.06, O at 2.07 Å", "unpaired_electrons_tried_in_either_method": [0], "starts": {"HSE06": 1, "r²SCAN": 8}, "largest_force_ev_per_angstrom": 0.022, "relaxed_positions_of_atoms_that_moved_over_0.15_angstrom": {"Hf1": [4.98, 5.33, 3.31], "Hf24": [6.51, 0.69, 0.98], "Hf31": [6.93, 4.98, 0.62], "O36": [8.58, 4.26, 1.46], "O37": [9.91, 7.99, 1.58], "O38": [5.62, 0.93, 9.79], "O42": [5.71, 6.22, 1.57], "O46": [3.87, 3.14, 9.68], "O58": [9.65, 2.65, 3.81], "O65": [4.82, 1.29, 2.08], "O66": [7.26, 8.62, 1.83], "O71": [6.57, 7.75, 10.11], "O73": [5.45, 10.35, 7.35], "O77": [6.99, 0.24, 2.91], "O79": [7.49, 10.11, 10.7], "O83": [7.16, 5.61, 6.58], "O85": [3.6, 4.56, 1.9], "O89": [6.0, 3.17, 0.71], "O94": [10.06, 9.71, -0.12], "O96": [11.07, 1.08, 1.79], "O102": [7.03, 2.11, 4.78], "O105": [8.35, 6.49, 0.59]}}, {"charge": "+1", "unpaired_electrons": 1, "carriers": "on or beside the defect", "formation_energy_in_r2scan_ev": 8.04, "correction_included_in_hse06_ev": 0.01, "bonds_of_the_added_Te": "O at 1.98, O at 1.99, O at 2.02, O at 2.04, O at 2.13, O at 2.29, O at 2.30 Å", "atoms_with_most_spin": [{"atom": "Te108", "spin": 0.24}, {"atom": "O37", "spin": 0.13, "from_the_added_atom_angstrom": 2.1, "bonds": "Hf at 2.07, Hf at 2.10, Te at 2.13 Å"}, {"atom": "O94", "spin": 0.13, "from_the_added_atom_angstrom": 2.3, "bonds": "Hf at 2.05, Hf at 2.21, Te at 2.29, Hf at 2.31 Å"}, {"atom": "O79", "spin": 0.12, "from_the_added_atom_angstrom": 2.0, "bonds": "Hf at 2.04, Te at 2.04, Hf at 2.13 Å"}], "other_minima": [{"uncorrected_energy_over_this_in_hse06_ev": 0.08, "unpaired_electrons": 1}], "unpaired_electrons_tried_in_either_method": [1], "starts": {"HSE06": 2, "r²SCAN": 15}, "largest_force_ev_per_angstrom": 0.023, "relaxed_positions_of_atoms_that_moved_over_0.15_angstrom": {"Hf1": [4.96, 5.34, 3.31], "Hf14": [3.83, 2.77, 0.88], "Hf24": [6.5, 0.77, 0.97], "Hf31": [6.94, 4.97, 0.63], "O36": [8.57, 4.26, 1.51], "O37": [9.99, 7.96, 1.68], "O38": [5.57, 0.96, 9.78], "O42": [5.7, 6.19, 1.57], "O58": [9.67, 2.65, 3.82], "O65": [4.79, 1.31, 2.09], "O66": [7.08, 8.59, 1.87], "O71": [6.52, 7.69, 10.1], "O73": [5.44, 10.34, 7.35], "O77": [6.95, 0.24, 2.9], "O79": [7.47, 10.21, 10.72], "O83": [7.19, 5.6, 6.57], "O84": [2.32, 1.52, 2.07], "O85": [3.57, 4.56, 1.91], "O89": [6.0, 3.14, 0.72], "O93": [8.32, 1.54, 0.88], "O94": [10.17, 9.79, -0.17], "O96": [11.07, 1.09, 1.79], "O102": [7.03, 2.14, 4.74], "O105": [8.36, 6.46, 0.61]}}, {"charge": "0", "unpaired_electrons": 0, "carriers": "on or beside the defect", "lowest_of_the_charges_tried_at_fermi_levels": "above 2.28 eV and below 3.80 eV", "formation_energy_in_r2scan_ev": 9.21, "bonds_of_the_added_Te": "O at 1.95, O at 2.03, O at 2.03, O at 2.17, O at 2.21 Å", "other_minima": [{"uncorrected_energy_over_this_in_hse06_ev": 0.08, "unpaired_electrons": 0}], "unpaired_electrons_tried_in_either_method": [0, 2], "starts": {"HSE06": 2, "r²SCAN": 31}, "largest_force_ev_per_angstrom": 0.03, "relaxed_positions_of_atoms_that_moved_over_0.15_angstrom": {"Hf23": [10.4, 8.9, 8.23], "O53": [10.57, -0.19, 9.15], "O56": [9.17, 7.38, 9.2], "O66": [7.36, 9.31, 1.83], "O71": [6.32, 7.01, 10.19], "O94": [10.02, 10.01, 0.33], "Te108": [8.58, 8.58, 0.51]}}, {"charge": "−1", "unpaired_electrons": 1, "carriers": "on or beside the defect", "lowest_of_the_charges_tried_at_fermi_levels": "above 3.80 eV", "formation_energy_in_r2scan_ev": 12.08, "correction_included_in_hse06_ev": 0.16, "bonds_of_the_added_Te": "O at 2.00, O at 2.01, O at 2.18, O at 2.19 Å", "atoms_with_most_spin": [{"atom": "Te108", "spin": 0.55}], "unpaired_electrons_tried_in_either_method": [1], "starts": {"HSE06": 1, "r²SCAN": 28}, "largest_force_ev_per_angstrom": 0.039, "relaxed_positions_of_atoms_that_moved_over_0.15_angstrom": {"Hf12": [7.08, 9.48, 3.71], "Hf14": [4.0, 2.83, 0.8], "Hf23": [10.34, 8.87, 8.21], "Hf24": [6.55, 0.57, 1.0], "Hf34": [0.85, 8.73, 1.22], "O37": [10.34, 7.94, 1.71], "O42": [5.51, 6.2, 1.61], "O46": [3.87, 3.21, 9.61], "O53": [10.5, -0.2, 9.05], "O56": [9.17, 7.4, 9.28], "O63": [1.69, 7.01, 2.22], "O65": [4.87, 1.34, 2.04], "O66": [6.16, 8.69, 2.23], "O71": [6.35, 7.09, 10.28], "O77": [6.98, 0.26, 2.97], "O79": [7.41, 10.17, 10.54], "O85": [3.53, 4.5, 1.96], "O89": [5.95, 3.54, 0.69], "O90": [3.39, 8.78, 1.81], "O94": [10.18, 9.94, 0.28], "O102": [6.99, 2.13, 4.79], "Te108": [8.69, 8.78, 0.94]}}]}